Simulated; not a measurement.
{"formula": "CsV2SbO8", "space_group": "P-3", "property": "effective masses", "method": {"name": "r²SCAN without spin–orbit coupling or phonons, as the bare bands' conductivity masses, averaged over each edge's carriers at 300 K", "program": "The DFT code and BoltzTraP2 26.3.1"}, "notes": ["A carrier's mass is the harmonic mean over directions.", "The distance to the next band is the least at one k-point, among the states within 0.1 eV of the edge.", "Coordinates of k are in the reciprocal axes of the conventional cell.", "The remaining notes are on the crystal's structure and ground state.", "In a chromate or an alkali metal's vanadate, the gap in r²SCAN can be too wide, as four were by 15 to 23% in our tests."], "caution": "Some of these results are doubtful; see the notes after them.", "values": {"electron_mass_mₑ": 3.6, "electron_masses_by_direction_mₑ": {"in the ab plane": 2.5, "along c": 37}, "electron_density_of_states_mass_mₑ": 6.1, "effective_density_of_conduction_states_at_300_K_per_cm3": 3.8e+20, "conduction_bottom_at": "near k = (0.67, −0.33, 0.35)", "distance_to_the_next_conduction_band_eV": 0.54, "hole_mass_mₑ": 7.1, "hole_masses_by_direction_mₑ": {"in the ab plane": 7.8, "along c": 6.1}, "hole_density_of_states_mass_mₑ": 16, "effective_density_of_valence_states_at_300_K_per_cm3": 1.7e+21, "valence_top_at": "A", "distance_to_the_next_valence_band_eV": 0.0}, "structure": {"cell": {"a": 5.348, "c": 8.434}, "sites": [["Cs", "1a", 0, 0, 0], ["V", "2d", "1/3", "2/3", 0.3004], ["Sb", "1b", 0, 0, 0.5], ["O", "2d", "1/3", "2/3", 0.1092], ["O", "6g", 0.067, 0.3238, 0.3619]], "relaxed_in": "r²SCAN", "starting_structure": "a calculated one from the Alexandria database"}, "ground_state": {"method": "r²SCAN", "program": "dft", "energy_above_hull_meV_per_atom": 6, "magnetic_order": "none"}, "notes_on_the_results": {"notes": ["Two bands meet at the valence top, to within 5 meV.", "The remaining notes are on the crystal's structure and ground state.", "The crystal lies 6 meV per atom above another structure of this formula, one built by analogy with a form of KV₂SbO₈, in space group C2/m."], "on_the_method": {"known_error": "We have no test on bands as narrow as its electrons' and holes', whose masses depend strongly on the functional, and whose real carriers often hop as small polarons."}}, "run_times": {"this_property": ["r²SCAN single point with band energies, 2 runs (12 atoms, 48 k-points): 10 s (bands at 1 k-point) and 21 s (bands at 52 k-points) on 4 vCPUs (Intel Xeon).", "r²SCAN single point with band energies, 4 runs (12 atoms, 48 k-points): from 8 s (bands at 116 k-points) to 23 s (bands at 320 k-points) on 16 vCPUs (Intel Xeon), summing to 59 s.", "BoltzTraP2, band interpolation and Boltzmann transport (12 atoms, 6 bands, 417 irreducible k-points): 8 s on 4 vCPUs (AMD EPYC).", "Together these used 18 vCPU-minutes."]}}